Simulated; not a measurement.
{"fragment": "Ta(CH3)3", "formula": "TaC3H9", "face": "Al₃Ta(110)", "about": "Part of a network of reactions for the thermal atomic layer deposition of Al3Ta on itself. The slab was cut from the crystal at rev-vdW-DF2's lattice (a = 3.846, c = 8.550 Å), and is 8.1 Å thick, with its lowest 57% of atoms held and Al outermost. In rev-vdW-DF2 it had the lowest surface energy of 23 endings of 9 low-index faces that aren't polar, each in its smallest cell, at chemical potentials midway between those of the film's equilibria with its two neighbouring solids. In rev-vdW-DF2's tests of this slab with Cl, CO and an adatom, a finer k-mesh than the energies' moved an energy of adsorption by up to 0.01 eV (0.7%), a wider cell (where the site was the same) by 0.01 eV (0.6%), and more held layers by 0.04 eV (2.3%), where the percentages are of those energies' mean size.", "method": "Plane-wave PAW DFT. rev-vdW-DF2 made the structures and vibrations, from starts that learned potentials proposed, and r²SCAN+rVV10, optB88-vdW and RPBE are single points on those structures. optB88-vdW is close kin to rev-vdW-DF2, so their agreement shows little, and RPBE has no dispersion, so it binds large fragments too weakly. A star marks what is adsorbed. Each fragment is alone in its cell on a clean face, where a film that grows is crowded and rough. Energies are electronic, with no zero-point energy unless they say so. The slab is Al66Ta18, with its lowest 48 atoms held, in a cell of 1.40 nm² by 25 Å, with a dipole correction. Its k-mesh is 2×2 shifted for structures and 3×3 for energies, which are extrapolated from a Gaussian smearing of 0.2 eV. Each energy had a search for lower electronic states. rev-vdW-DF2's also tested for a magnet, and the other methods have spin only where it found one. Free molecules and solids were relaxed in rev-vdW-DF2 too, in cells and meshes of their own, and each method has one cutoff for them and the slab. Atoms count as bonded within 1.22 times the sum of their covalent radii plus 0.1 Å, and hollows of different stacking aren't told apart. Wavenumbers are with the slab held still, so by the reduced mass the stretch of a bond to one of its atoms is too low, by up to about half where that atom is much the lighter.", "search": "The learned potential PET-MAD relaxed 112 starts, which were made by docking it at random sites. It then tried 64 changes to the lowest. Another learned potential relaxed 144 more starts. DFT relaxed 2 of the proposed structures.", "known_errors": ["Against 9 binding energies of H, O and small molecules on Ru, Rh and Ir, derived from measurements, the mean absolute error was 0.33 eV (29% of the mean size) in rev-vdW-DF2, 0.49 (43%) in r²SCAN+rVV10, 0.33 (29%) in optB88-vdW and 0.29 (25%) in RPBE. In rev-vdW-DF2, all of them were too strong. RPBE's error is mostly that of NH₃ and two alkanes, which it binds too weakly or not at all. In rev-vdW-DF2, 7 differences between them of over 0.2 eV (0.61 on average) were 25% off, and 100% had the right sign. So rev-vdW-DF2 missed our pass mark (0.2 eV and 25%, with differences under 50% off and 85% right in sign). Trends between faces are barely tested. No measured case had a halogen, a precursor or a large ligand, or was on Mo or a compound.", "In all 26 whole reactions that were checked against tabulated enthalpies (of metal halides, carbonyls and RuO₄), all four methods put the way from the gaseous precursor to the film too far uphill, by a mean 1.6 to 1.9 eV a molecule (47% to 57% of the mean size). Their spread doesn't show this error, and how it's shared among the steps is unknown.", "A random 75 early fragments were searched again, about three times as hard and from another seed. In rev-vdW-DF2 that found a state over 0.1 eV lower (3% of a mean formation energy) in 6 of them, by at most 0.8 eV. The larger ones among them had had about 50 to 65 starts on PET-MAD, where later ones have 112."], "formation_energy_eV": {"reaction": "Ta(solid) + 3 CH4(g) → Ta(CH3)3* + 1.5 H2(g)", "rev-vdW-DF2": 2.07, "r²SCAN+rVV10": 2.07, "optB88-vdW": 1.99, "RPBE": 3.01, "range": "1.02 eV, 45% of their mean size (0.08 eV without RPBE)", "signs": "agree"}, "in_rev-vdW-DF2": {"bonded": "Ta to 4 Al and 1 Ta; C to 1 Al (×2)", "bonds_to_the_slab_Å": {"Ta1–Ta(s)": [2.66], "Ta1–Al(s)": [2.79, 2.8, 2.84, 2.85], "C6–Al(s)": [2.21], "C10–Al(s)": [2.23]}, "own_bonds_Å": {"Ta1–C2": 2.19, "Ta1–C6": 2.37, "Ta1–C10": 2.36}, "bader_charge_e": -0.96, "bader_charges_e": {"Ta1": 0.9, "C2": -0.48, "C6": -0.68, "C10": -0.68}, "work_function_eV": {"clean": 4.01, "with_it": 3.8}, "d_band_centre_of_the_bonded_atoms_when_clean_eV": 0.47, "largest_move_of_a_slab_atom_Å": 0.19, "wavenumbers_cm-1": "66 80 85 120 130 166 169 185 245 276 281 332 365 380 430 483 537 546 569 645 665 1143 1196 1213 1328 1345 1353 1369 1389 1413 2800 2808 2854 2909 2911 2914 2973 2978 2979", "structure_Å": "Ta1 0.00 0.00 1.33; C2 1.84 0.01 2.53; H3 2.84 0.00 2.07; H4 1.78 -0.88 3.18; H5 1.79 0.90 3.18; C6 -1.53 1.53 2.32; H7 -2.48 1.09 2.64; H8 -1.62 2.62 2.40; H9 -0.77 1.30 3.11; C10 -1.55 -1.49 2.32; H11 -0.79 -1.29 3.12; H12 -2.50 -1.04 2.64; H13 -1.67 -2.59 2.40; Ta(s) -0.09 0.00 -1.32; Al(s) 1.28 -2.21 0.09; Al(s) -1.44 2.10 0.18; Al(s) -1.44 -2.10 0.18; Al(s) 1.28 2.21 0.08"}, "run_times": ["a search for a fragment's poses with the learned potential PET-MAD (97 atoms): 730 s on 16 vCPUs (AMD EPYC).", "relaxations with a learned potential, and not DFT (97 atoms): 28 s on one shared H100.", "rev-vdW-DF2 relaxation of a slab, 3 runs (84 to 97 atoms): 35 to 300 s each on 16 vCPUs (AMD EPYC, Intel Xeon).", "rev-vdW-DF2 single point on a slab, with a search for lower electronic states, 3 runs (84 to 97 atoms): 18 to 240 s each on 16 vCPUs (AMD EPYC).", "r²SCAN+rVV10 single point on a slab, with a search for lower electronic states, 2 runs (84 to 97 atoms): 126 to 127 s each on 16 vCPUs (AMD EPYC).", "optB88-vdW single point on a slab, with a search for lower electronic states, 2 runs (84 to 97 atoms): 29 to 67 s each on 16 vCPUs (AMD EPYC, Intel Xeon).", "RPBE single point on a slab, with a search for lower electronic states, 2 runs (84 to 97 atoms): 28 to 44 s each on 16 vCPUs (AMD EPYC).", "rev-vdW-DF2 force constants of an adsorbate by finite differences in the DFT code, 3 runs (97 atoms): 366 to 893 s each on 16 vCPUs (AMD EPYC, Intel Xeon)."]}